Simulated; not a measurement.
{"formula": "Mo5Si3", "space_group": "I4/mcm", "property": "relaxed structure and ground state", "method": {"name": "MS2", "program": "VASP 6.6.1", "in_general": "The crystal is relaxed with density functional theory in VASP, a plane-wave PAW code, using MS2, a meta-GGA functional, with spin. DFT starts from a learned potential's guess (PET-MAD or PET-OMat) where that lies near the starting structure, and from the starting structure too where the guess goes far. A few collinear magnetic orders are tried wherever a moment survives, and the relaxation keeps the starting symmetry unless such an order lowers it. All this is at 0 K, for perfectly ordered crystals, without zero-point energy, spin–orbit coupling, a Hubbard U or long-range dispersion forces. VASP gives the energies, forces and stresses, and our own optimiser moves the atoms and the cell, with the stress corrected for the finite cutoff. In our tests, runs on one structure settled in states up to 0.17 eV per atom apart, and volumes were up to 8% too small."}, "structure": {"cell": {"a": 9.623, "c": 4.882}, "sites": [["Mo", "4b", 0, 0.5, 0.25], ["Mo", "16k", 0.0767, 0.2241, 0], ["Si", "4a", 0, 0, 0.25], ["Si", "8h", 0.1674, 0.6674, 0]], "relaxed_in": "MS2", "starting_structure": "a measured one from the Crystallography Open Database", "before_relaxation": {"space_group": "I4/mcm", "cell": {"a": 9.62, "c": 4.9}, "sites": [["Mo", "4b", 0, 0.5, 0.25], ["Mo", "16k", 0.074, 0.223, 0], ["Si", "4a", 0, 0, 0.25], ["Si", "8h", 0.17, 0.67, 0]]}}, "values": {"volume_Å3_per_atom": 14.13, "density_g_per_cm3": 8.29, "formation_energy_eV_per_atom": -0.312, "band_gap_eV": 0.0, "magnetic_order": "none"}, "measured": ["Measured at an unlisted temperature: a = 9.620 Å and c = 4.900 Å (Acta Chemica Scandinavica 9, 1107, 1955; COD 1537674). The relaxed volume is 0.3% smaller. In the measured cell, the relaxed fractional coordinates put every atom within 0.04 Å of its measured place."], "notes_on_the_results": {"notes": ["Relaxed Mo₅Si₃: space group I4/mcm, 16 atoms in the primitive cell, 14.13 Å³ per atom, 8.29 g/cm³", "Neighbours: Mo1 has 10 Mo (2 at 2.44 and 8 at 3.01 Å) and 4 Si at 2.58 Å. Mo2 has 6 Si at 2.52 to 2.79 Å and 9 Mo at 2.71 to 3.22 Å. Si1 has 2 Si at 2.44 Å and 8 Mo at 2.59 Å. Si2 has 10 Mo at 2.52 to 2.79 Å.", "Formation energy: −0.312 eV per atom, from bcc Mo (space group Im-3m) and Si (space group Fd-3m).", "Magnetism: no moments. No lower state came from starting with parallel spins.", "Band gap (MS2): none, so it is a metal. The density of states at the Fermi level, averaged over about 0.1 eV, is 0.51 per eV per atom."]}, "run_times": {"this_calculation": ["The learned potential PET-MAD, first guess at the structure, which DFT may not use (16 atoms): 11 s on 4 vCPUs (AMD EPYC).", "VASP, MS2 single point, 4 runs (16 atoms): from 3.4 min (24 k-points, spin-polarised, light settings) to 9.2 min (160 k-points, spin-polarised, light settings) on 4 vCPUs (Intel Xeon), summing to 26 min.", "The learned potential PET-OMat, finite-difference Hessian to precondition DFT's relaxation, 2 runs (16 atoms): 10 s each on 4 vCPUs (AMD EPYC).", "VASP, MS2 relaxation, 2 runs (16 atoms): 5.6 min (81 k-points, 4 steps) and 9.2 min (192 k-points, 3 steps) on 16 vCPUs (AMD EPYC).", "VASP, MS2 single point with band energies (16 atoms, 192 k-points, bands at 82 k-points): 8.2 min on 16 vCPUs (AMD EPYC).", "Together these used 7.9 vCPU-hours."]}}